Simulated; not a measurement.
{"formula": "Ac3PN5", "space_group": "I4/mcm", "property": "orbital make-up of the electronic states", "method": {"name": "r²SCAN, with Löwdin's projections of the states", "program": "our DFT code", "known_error": "In our tests on 61 crystals, our DFT code and VASP agreed within 0.05 eV on a centre and 1 point on a share nine times in ten, but another choice of orbitals often changes a share by 10 to 60% of itself, and typically moves a centre by 0.1 eV, or by 0.3 for an early metal's d and 0.7 for a metal's p."}, "notes": ["Our DFT code projects the states on free atoms' orbitals, made orthogonal by Löwdin's method, and our own script averages over energy, so counts and shares are approximate.", "A shell's centre is the mean energy of the middle 80% of its filled states, over all its element's atoms, and its marks are the means around their 10% and 90% points. Its count includes its share of the bonds, so a formally empty shell has one too.", "What a shell has below the lowest energy that is counted, as in the 2s bands of N, O and F, is left out, so its count can be short.", "Energies are from the Fermi level, and states are counted down to −12 eV. A shell may have gaps between its marks, so its centre is a mean and needn't be a level. Weight in a distant band can pull a mark far out, and the centre too.", "Densities of states are of both spins, and are converged to about 5%, except beside narrow peaks and in dips. Those at the Fermi level are averaged over about 0.1 eV, so beside a steep edge they take in its tail.", "The rest of the states lies in shells that aren't named, such as most elements' outer s, or in no orbital, as between the atoms. Most metals' empty p shells aren't projected on, so their neighbours' counts and shares take in part of that weight.", "The d shell of Ac is wide enough to take in part of the neighbours' states, so its weight in the filled states and at the Fermi level can be too high.", "The f shell of Ac is empty in the free atom, so its count is mixed in from other states, and its weight in the filled states and at the Fermi level depends much on the projection.", "The values leave out spin–orbit coupling.", "The remaining notes are on the crystal's structure and ground state.", "r²SCAN can give a metal moments that are too large, or that the real one lacks, and can choose the wrong order."], "structure": {"cell": {"a": 7.137, "c": 11.217}, "sites": [["Ac", "4a", 0, 0, 0.25], ["Ac", "8h", 0.1825, 0.6825, 0], ["P", "4b", 0, 0.5, 0.25], ["N", "4c", 0, 0, 0], ["N", "16l", 0.1289, 0.6289, 0.3413]], "relaxed_in": "r²SCAN", "starting_structure": "a calculated one from the Alexandria database"}, "values": {"filled_shells": {"Ac 6d": {"electrons_per_atom": 1.3, "centre_eV": -2.57, "lower_mark_eV": -5.8, "upper_mark_eV": -0.9}, "Ac 5f": {"electrons_per_atom": 0.4, "centre_eV": -2.09, "lower_mark_eV": -6.1, "upper_mark_eV": -0.5}, "P 3p": {"electrons_per_atom": 1.1, "centre_eV": -4.73, "lower_mark_eV": -5.1, "upper_mark_eV": -4.1}, "N 2p": {"electrons_per_atom": 3.9, "centre_eV": -2.22, "lower_mark_eV": -5.0, "upper_mark_eV": -0.6}}, "states_at_the_fermi_level_per_eV_per_atom": 0.3, "mean_states_per_eV_per_atom_in_ranges_from_the_fermi_level": {"−1.5 to 0 eV": 0.66, "−0.3 to 0 eV": 0.37, "0 to 0.3 eV": 0.26, "0 to 1.5 eV": 0.074}, "shares_at_the_fermi_level_percent": {"N 2p": 81, "Ac 6d": 8, "Ac 5f": 6, "the rest": 5}, "states_at_the_fermi_level_per_eV_per_atom_of_its_element": {"Ac 6d": 0.071, "Ac 5f": 0.052, "P 3p": 0.002, "N 2p": 0.44}}, "ground_state": {"method": "r²SCAN", "program": "our DFT code", "energy_above_hull_meV_per_atom": 0, "magnetic_order": "ferromagnetic"}, "notes_on_the_results": {"notes": ["Within 1.5 eV of the Fermi level the density of states, per eV and atom and averaged over about 0.1 eV, is highest (1.15) at the lower end of that range. Within 1.5 eV of the Fermi level it is lowest (0.000) at the upper end of that range."]}, "run_times": {"this_property": ["Our DFT code, r²SCAN single point with density of states (18 atoms, 7×7×7 k-mesh, 12×12×12 k-mesh for the density of states, spin-polarised): 2.8 min on 16 vCPUs (Intel Xeon)."]}}